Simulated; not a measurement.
{"formula": "ZnSiAs2", "space_group": "I-42d", "property": "the electronic and static permittivities, Born charges and optical vibrations at Γ", "method": {"name": "the dielectric response, starting from the crystal as relaxed in r²SCAN+D3", "program": "our DFT code", "run_in": "r²SCAN+D3", "as_run": ["Our DFT code calculated the response to a field and the vibrations at Γ by perturbation theory in r²SCAN+D3, for the relaxed crystal. The k-mesh may be coarse for the vibrations. It wasn't refined further, since a small error in their forces would change the static permittivity by under 4%."], "by_quantity": ["birefringence: r²SCAN+D3, of the electrons alone, at long wavelengths; in size", "refractive index: r²SCAN+D3, of the electrons alone, at long wavelengths"], "in_general": "Perturbation theory gives the electronic permittivity and, except in most magnets, the Born charges. Where it can't take the ground state's functional, another stands in. Harmonic vibrations give the ions' part. Against measurements, r²SCAN's electronic permittivity was typically 5% off (HSE06's 2%), at worst 31% high or 66% low, and the top frequency 3%. Across 120 crystals, r²SCAN's static permittivity was typically 4% off below 20, and 21% above. Our DFT code gives the electrons' response and force constants. A repeat uses VASP. Our own scripts take slopes where runs give only forces or Berry phases, impose symmetry and sum rules, find the modes, and apply Gonze and Lee's formulas.", "caveats": ["In our tests r²SCAN's ε∞ was 7% above measurement in GaAs, but 29% in Cu₂O, whose band edge has d states."]}, "caution": "Some of these results are doubtful; see the notes after them.", "structure": {"cell": {"a": 5.575, "c": 10.871}, "sites": [["Zn", "4a", 0, 0, 0], ["Si", "4b", 0, 0, 0.5], ["As", "8d", 0.2624, 0.25, 0.125]], "relaxed_in": "r²SCAN+D3", "starting_structure": "a calculated one from the Materials Project"}, "values": {"electronic_permittivity": 10.91, "static_permittivity": 12.4, "refractive_index": 3.303, "birefringence": 0.032, "lowest_optical_vibration_at_Γ_in_cm⁻¹": 80, "highest_vibration_at_Γ_without_the_longitudinal_shift_in_cm⁻¹": 404, "highest_vibration_at_Γ_with_the_longitudinal_shift_in_cm⁻¹": 415}, "notes_on_the_results": {"notes": ["Our DFT code calculated the response to a field and the vibrations at Γ by perturbation theory in r²SCAN+D3, for the relaxed crystal. The k-mesh may be coarse for the vibrations. It wasn't refined further, since a small error in their forces would change the static permittivity by under 4%.", "Electronic permittivity ε∞, with the ions held: 10.84 in the plane of a and b and 11.05 along c, with a mean of 10.91. Well below the gap and above the vibrations, the mean gives a refractive index of 3.303, and the birefringence is 0.032, with the higher index for a field along c. In r²SCAN+D3, whose gaps are usually too narrow, the least direct gap is only 1.40 eV, so the index and the figures that follow from it may be too large. In our tests r²SCAN's ε∞ was 7% above measurement in GaAs, but 29% in Cu₂O, whose band edge has d states.", "Born charges in e, as means over directions: Zn +1.74, Si +1.87, As −1.81.", "Static permittivity, with the ions free and the cell held: 12.4 in the plane of a and b and 12.5 along c, with a mean of 12.4. Of the 1.53 that the ions add to the mean, 0.45 comes from the vibration at 403 cm⁻¹ (kinetic energy 80% Si and 20% As), 0.28 from that at 211 cm⁻¹ (61% Zn and 33% As) and 0.26 from that at 386 cm⁻¹ (72% Si and 28% As). The polar vibrations' mean frequency, weighted by what each adds and taken over inverse squares, is 254 cm⁻¹. That leaves out those under 135 cm⁻¹, which together add only 0.02.", "Optical vibrations at Γ, without the longitudinal shift, in cm⁻¹: 80* (×2), 113, 115*, 135* (×2), 204, 206, 211* (×2), 230, 238* (×2), 245, 247*, 384* (×2), 386*, 403* (×2), 404. Those marked * are infrared-active. The lowest one's kinetic energy is 50% Zn and 47% As, and the highest one's 92% Si. With the field that a long polar wave brings, the highest frequency in any direction is 415 cm⁻¹, and that vibration's kinetic energy is 78% Si and 21% As."], "on_the_method": {"caveats": ["In r²SCAN+D3, whose gaps are usually too narrow, the least direct gap is only 1.40 eV, so the index and the figures that follow from it may be too large."]}}, "run_times": {"this_calculation": ["Our DFT code, r²SCAN+D3 DFPT Γ-point phonons, permittivity and Born charges with their ground state (8 atoms, 147 k-points, 1,560-point k-mesh for the field's response in a reduced basis): 16 min on 16 vCPUs (Intel Xeon)."]}}